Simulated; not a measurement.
{"formula": "Lu2Sn2O7", "space_group": "Fd-3m", "property": "core-level shift in X-ray photoemission", "of": {"line": "Sn 3d", "reference": "white tin, in space group 141"}, "method": {"name": "r²SCAN without spin–orbit coupling, with a core electron taken out of one atom in a supercell of 88 atoms, and the valence electrons relaxed (ΔSCF). Our own script subtracts the reference crystal's result", "program": "VASP 6.6.1, with our DFT code and pydefect 0.10.1 for a charged supercell's images", "known_error": "In our tests on 16 lines of oxides with a gap, 11 shifts were 0.4 to 1.5 eV above the measured ones, by 1.1 on average, and the others, which were Ti's and those of the narrow-gap Bi₂O₂Se, were up to 0.8 below them."}, "notes": ["The hole leaves the supercell charged. The screening part includes a correction of +0.49 eV for its periodic images, with the electrons' permittivity of 4.1 that our DFT code gives in r²SCAN.", "Counted from the valence band's top, as the known error's measurements of such crystals are too, a shift tells as much of that top as of the atom's charge. Counted from the Fermi level, as most spectra are, the line would lie higher by up to that top's real distance from the conduction band. The top is r²SCAN's, whose error differs between kinds of state, so a small shift between two crystals with unlike tops may be the functional's.", "The f states of Lu are treated as ordinary bands, without spin–orbit coupling or a correction for their correlation. If they lie at the valence band's top, the energy, which is counted from there, is less sure than usual.", "A positive shift is a higher binding energy than the reference's. The initial-state part is from the level's depth in the ground state, and the screening part is positive where the hole is screened less well than in the reference. Satellites, vibrations and surfaces are left out.", "The level's depth is from the crystal's own cell, and the screening part from two runs of the supercell with the same settings, with the hole and without. There the hole's atom is a species of its own, and the others may have softer PAW files.", "The reference was calculated at its measured structure.", "The remaining notes are on the crystal's structure and ground state.", "The gap in r²SCAN is typically 20 to 30% too narrow, by our tests."], "values": {"binding_energy_from_the_valence_band_top_eV": 484.12, "binding_energy_shift_eV": -0.78, "initial_state_part_eV": -2.61, "screening_part_eV": 1.83, "counted_from": "the valence band's top", "reference_counted_from": "the Fermi level"}, "structure": {"origin_choice": 2, "cell": {"a": 10.3}, "sites": [["Lu", "16c", 0, 0, 0], ["Sn", "16d", 0.5, 0.5, 0.5], ["O", "8a", 0.125, 0.125, 0.125], ["O", "48f", 0.4098, 0.125, 0.125]], "relaxed_in": "r²SCAN", "starting_structure": "a calculated one from the Materials Project"}, "ground_state": {"method": "r²SCAN", "program": "our DFT code", "energy_above_hull_meV_per_atom": 0, "magnetic_order": "none"}, "run_times": {"this_property": ["Our DFT code, r²SCAN DFPT permittivity and Born charges with their ground state (22 atoms, 4×4×4 k-mesh, 4×4×4 k-mesh for the density and further k-points of its own for the field's response): 16 s on 16 vCPUs (AMD EPYC).", "pydefect, image-charge correction: 2 s on 4 vCPUs (AMD EPYC).", "Its runs, timed or not, include those on its reference."]}}